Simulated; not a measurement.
{"formula": "Zr2Pd2GaSb", "space_group": "I-42d", "property": "electronic permittivity and Born charges", "method": {"name": "HSE06 perturbation theory, with the ions held, on the structure from r²SCAN", "program": "dft", "known_error": "In our tests of HSE06 on 19 crystals without moments, the electronic permittivity was typically 2% from the measured one, and at worst 35% too low."}, "notes": ["The structure's stability wasn't tested in HSE06.", "The values leave out spin–orbit coupling.", "The remaining notes are on the crystal's structure and ground state.", "In an intermetallic compound, boride, carbide or silicide of a transition metal, the gap in r²SCAN can be too wide as well as too narrow."], "caution": "Some of these results are doubtful; see the notes after them.", "structure": {"cell": {"a": 6.266, "c": 12.507}, "sites": [["Zr", "8c", 0, 0, 0.2441], ["Pd", "8d", 0.246, 0.25, 0.125], ["Ga", "4a", 0, 0, 0], ["Sb", "4b", 0, 0, 0.5]], "relaxed_in": "r²SCAN", "starting_structure": "a calculated one from the Open Quantum Materials Database"}, "values": {"electronic_permittivity": null, "refractive_index": null, "principal_refractive_indices": null, "birefringence": null, "reflectance_below_the_gap": null, "electronic_polarisability_Å3_per_formula_unit": null, "electronic_permittivity_tensor": null, "born_charges_e": null}, "ground_state": {"method": "r²SCAN", "program": "dft", "energy_above_hull_meV_per_atom": 0, "magnetic_order": "none"}, "notes_on_the_results": {"notes": ["Those differ slightly, which adds to the error of any difference between the runs, and can by itself fail a check.", "The numbers that follow are only as calculated, and are too unsure to count as results. The response to a field didn't converge with the k-points of our usual mesh, and no finer one was run.", "Electronic permittivity ε∞, with the ions held: 16.86 in the plane of a and b and 16.79 along c, with a mean of 16.84. Well below the gap and above the vibrations, the mean gives a refractive index of 4.103, and the birefringence is 0.009, with the lower index for a field along c.", "Born charges in e, as means over directions: Zr +2.78 (principal values +2.32, +2.77 and +3.25), Pd −3.39 (principal values −3.77, −3.41 and −2.98), Ga +0.75, Sb +0.47.", "Where the gap without exact exchange is narrow or closed, as it is here, HSE06's electronic permittivity can be far off."]}, "run_times": {"this_property": ["HSE06 single point (12 atoms, 32 k-points): 17 s on 16 vCPUs (AMD EPYC).", "HSE06 DFPT permittivity and Born charges with their ground state (12 atoms, 32 k-points): 11 min on 16 vCPUs (Intel Xeon).", "r²SCAN DFPT permittivity and Born charges with their ground state (12 atoms, 32 k-points): 4.9 min on 4 vCPUs (Intel Xeon).", "r²SCAN DFPT permittivity and Born charges with their ground state (12 atoms, 147 k-points, further k-points of its own for the field's response): 30 s on 16 vCPUs (AMD EPYC).", "Together these used 3.6 vCPU-hours."]}}